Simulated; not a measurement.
{"formula": "Ba4Nb2O9", "space_group": "P6_3/m", "property": "a calculation that gave no result", "of": {"calculation": "a search for hops in a learned potential", "settings": {"ion": "O", "by": "interstitial"}}, "method": {"name": "a search for hops in a learned potential, for the crystal as relaxed in r²SCAN", "program": "UPET 0.3.1, and the DFT code"}, "notes": ["The remaining notes are on the crystal's structure and ground state.", "In a wide-gap oxide of Ti, V, Nb, Ta, Mo or W, the gap in r²SCAN is typically 0 to 15% below the measured edge of absorption, by our tests."], "structure": {"cell": {"a": 6.089, "c": 16.547}, "sites": [["Ba", "2a", 0, 0, 0.25], ["Ba", "2b", 0, 0, 0], ["Ba", "4f", "1/3", "2/3", 0.1351], ["Nb", "4f", "1/3", "2/3", 0.6591], ["O", "6h", 0.4733, 0.0431, 0.25], ["O", "12i", 0.1101, 0.3553, 0.6088]], "relaxed_in": "r²SCAN", "starting_structure": "a calculated one from the Materials Project"}, "ground_state": {"method": "r²SCAN", "program": "dft", "energy_above_hull_meV_per_atom": 0, "magnetic_order": "none"}, "notes_on_the_results": {"notes": ["No barrier is given for interstitial O, since the search in the learned potential failed to reach the saddle of a hop that may decide the barrier, and a second search, in PET-OMat, gave no sound path either. So DFT had no sound path to calculate. The search ran in the learned potential PET-MAD, in a supercell of 90 atoms that repeats every 10.5 Å, with the crystal's lattice held. The interstitial and its saddles were then relaxed again in a cell of 270 atoms (18.3 Å), whose energies are given. The potential has no notion of charge. The interstitial can rest in several forms. Form A is a pair of O atoms 2.63 Å apart that share one O2 site. Form B, which is 0.84 eV higher, is at (0.63, 0.11, 0.06), with 1 Nb at 2.18 Å and 1 O at 1.48 Å. Form C, which is 1.01 eV higher, is at (0.46, 0.15, 0.06), with 1 Nb at 2.09 Å and 1 O at 1.47 Å. Form D, which is 0.58 eV higher, is at (0.00, 0.50, 0.00), with 4 Ba at 2.61 to 2.68 Å and 2 Nb at 3.44 Å. Form E, which is 1.47 eV higher, is a pair of O atoms 4.34 Å apart that share one O2 site. Form F is 1.54 eV higher and G is 1.49 eV higher. Energies are counted from the interstitial's lowest form. The interstitial's lowest hops are one from form A to form A, in which 3 atoms move together, by 2.25, 0.92 and 0.92 Å, with its saddle at 0.38 eV; one from form A to form D, in which 2 atoms move together, by 3.46 and 0.92 Å, at 0.69 eV; one from form A to form D, of 0.92 Å, at 0.72 eV; one from form A to form B, of 0.92 Å, at 0.72 eV in the smaller cell; one from form A to form D, in which 2 atoms move together, by 2.73 and 0.92 Å, at 0.72 eV. A saddle that is given only for the smaller cell couldn't be followed into the larger. Of 80 candidate hops, 18 were followed to a saddle. As the potential relaxes them, without DFT, the hops that it followed to a saddle cross the crystal in the ab plane at 0.69 eV, which is at best an upper limit. That figure doesn't count as a value. Halfway along, and roughly relaxed by the potential in the smaller cell, one hop whose saddle wasn't reached lies at 0.26 eV. The search broke down there, so that is no result. The search was then repeated with PET-OMat as the potential. As the potential relaxes them, without DFT, the hops that it followed to a saddle cross the crystal in the ab plane at 0.53 eV, which is at best an upper limit. That figure doesn't count as a value. Halfway along, and roughly relaxed by the potential in the smaller cell, 2 hops whose saddles weren't reached lie at 0.08 eV (though its saddle is probably over 0.27) and 0.57 eV. The search broke down there, so that is no result. One of their bands had its highest image at 20.94 eV when given up, which is no result either. Every barrier, place, length and energy here, but the perfect crystal's, comes from structures that the learned potential relaxed and DFT didn't. Fixed settings of the search for hops, unless a run says otherwise: BFGS relaxes the defect's forms to 0.015 eV/Å or for 150 steps, whichever comes first. Each hop is first relaxed halfway along, in up to 5 of the roomiest ways past the atoms in between. Only hops that may bear on a barrier, and a few more, get a band, by one of those ways. Another way gets one only if its middle lies below that band's top, so a lower way can be missed. A band starts with 5 to 9 images between its ends, and has springs of 1 eV/Å² and the improved tangent. FIRE moves it to 0.3 eV/Å or for 25 steps, and then, with its top image climbing and looser limits for the others, to 0.04 eV/Å or for 80 steps. A band that passes a resting place is split there. A top image that hasn't settled is then moved on its own, by BFGS. A hop is given up if its ends relax to other places, if over 0.12 eV/Å is left on its top image, or if an atom jumps over 2.2 Å between images. In a larger cell BFGS relaxes each form and saddle to 0.01 eV/Å or for 110 steps, with a saddle kept from moving along its band. Any band still running 120 minutes into the search is stopped, and so is any relaxation at 180 minutes. Within one search, any second potential only recalculates the energies, with no atom moved, and its figures aren't given here."]}, "run_times": {"this_calculation": ["The learned potential PET-MAD, relaxations and nudged elastic bands for an interstitial's hops, then single points of the smaller cell in PET-OMat (91 atoms, at least 18 paths, minima and saddles relaxed again with 271 atoms): 2.1 h on 16 vCPUs (AMD EPYC).", "The learned potential PET-OMat, relaxations and nudged elastic bands for an interstitial's hops, then single points of the smaller cell in PET-MAD (91 atoms, at least 13 paths, minima and saddles relaxed again with 271 atoms): 65 min on 16 vCPUs (AMD EPYC).", "Together these used 50 vCPU-hours."]}}